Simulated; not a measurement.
{"formula": "Sc2PtGa2", "space_group": "P4/mbm", "property": "relaxed structure and formation energy", "method": {"name": "r²SCAN", "program": "dft", "known_error": "On alloys and other crystals with few anions or none in our tests, it missed measured formation enthalpies by 0.05 eV per atom and volumes by 1.5% on average. Its competing phases and elements may have used any of our builds. Put on one zero, their energies agreed within 0.13 meV per atom in nine of ten, but about one magnetic run in fifty ended in another state."}, "notes": ["A learned potential took the relaxation's first steps, and DFT finished it. No distortion of lower symmetry was looked for, except any that an order of spins or orbitals brings, so the crystal may be unstable against one.", "The values with spin–orbit coupling rest on a further run, with no atom moved. All the others leave it out.", "The hull is built from a list of measured and predicted phases of these elements, in the same method. Most of those were relaxed by a learned potential and then loosely by DFT, which in a few left the potential's cell as it was.", "In our tests the cohesive energies of 22 transition metals missed by 0.4 eV per atom on average, and a compound carries its elements' errors in proportion.", "The states at the Fermi level are averaged over about 0.1 eV.", "The formation energy is relative to hcp Sc (ferromagnetic in r²SCAN, unlike the real metal; the moments lower that metal by about 40 meV per Sc atom), fcc Pt and α-Ga.", "Our list of phases has no other structure of this formula, so none was compared."], "values": {"formation_energy_eV_per_atom": -0.938, "energy_above_hull_meV_per_atom": 40, "cohesive_energy_eV_per_atom": 4.82, "band_gap_eV": 0.0, "states_at_fermi_level_per_eV_per_atom": 0.55, "unenhanced_sommerfeld_coefficient_mJ_per_K2_per_mol_of_atoms": 1.29, "density_g_per_cm3": 7.93, "volume_Å3_per_atom": 17.78, "magnetic_order": "none", "formation_energy_with_spin_orbit_eV_per_atom": -0.932, "band_gap_with_spin_orbit_eV": 0.0, "states_at_fermi_level_with_spin_orbit_per_eV_per_atom": 0.55, "dimensions_of_bonding": 3, "is_polar": false, "nearest_neighbours_Å": {"Ga–Ga": 2.49, "Pt–Ga": 2.59, "Sc–Ga": 2.73}, "neighbours": {"Sc": "6 Ga (2 at 2.73 and 4 at 2.87 Å), 4 Pt at 3.18 Å and 5 Sc (1 at 3.21 and 4 at 3.47 Å)", "Pt": "4 Ga at 2.59 Å and 8 Sc at 3.18 Å [cuboctahedron]", "Ga": "1 Ga at 2.49 Å, 2 Pt at 2.59 Å and 6 Sc (2 at 2.73 and 4 at 2.87 Å)"}, "lowest_mixture_of_other_formulas": [{"formula": "Sc3PtGa5", "space_group": "P-62m", "share_of_atoms": 0.45, "formation_energy_eV_per_atom": -0.868, "structure_is_by_analogy": true}, {"formula": "Sc2PtGa", "space_group": "P2_1/m", "share_of_atoms": 0.4, "formation_energy_eV_per_atom": -1.037, "structure_is_by_analogy": true}, {"formula": "ScPtGa", "space_group": "Pnma", "share_of_atoms": 0.15, "formation_energy_eV_per_atom": -1.152, "structure_is_from": "the Materials Project"}], "energy_above_that_mixture_meV_per_atom": 40}, "structure": {"cell": {"a": 6.626, "c": 4.049}, "sites": [["Sc", "4g", 0.1712, 0.6712, 0], ["Pt", "2b", 0, 0, 0.5], ["Ga", "4h", 0.3673, 0.8673, 0.5]], "relaxed_in": "r²SCAN", "before_relaxation": {"source": "a calculated one from the Open Quantum Materials Database", "space_group": "P4/mbm", "cell": {"a": 6.676, "c": 4.043}, "sites": [["Sc", "4g", 0.1704, 0.6704, 0], ["Pt", "2b", 0, 0, 0.5], ["Ga", "4h", 0.3665, 0.8665, 0.5]]}}, "notes_on_the_results": {"notes": ["The relaxed crystal is itself among the listed phases, one from OQMD.", "No lower state came from starting with parallel or opposed spins."]}, "run_times": {"relaxation_and_ground_state": ["The learned potential PET-MAD, first guess at the structure, which DFT may not use (10 atoms): 13 s on 4 vCPUs (AMD EPYC).", "r²SCAN single point, 11 runs: from 7 s (10 atoms, 48 k-points, spin-polarised) to 36 s (20 atoms, 96 k-points, spin-polarised, light settings) on 4 vCPUs (AMD EPYC), summing to 3.5 min.", "r²SCAN single point (20 atoms, 96 k-points, spin-polarised, light settings): 20 s on 16 vCPUs (AMD EPYC).", "r²SCAN relaxation (10 atoms, 216 k-points, 5 steps): 22 s on 4 vCPUs (AMD EPYC).", "r²SCAN single point with band energies (10 atoms, 250 k-points, bands at 138 k-points): 9 s on 16 vCPUs (AMD EPYC).", "r²SCAN single point with density of states (10 atoms, 108 k-points, 864-point k-mesh for the density of states): 21 s on 4 vCPUs (AMD EPYC).", "r²SCAN+SOC single point with density of states (10 atoms, 108 k-points, 864-point k-mesh for the density of states): 17 s on 16 vCPUs (AMD EPYC).", "Together these used 30 vCPU-minutes."]}}